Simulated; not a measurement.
{"formula": "BaNb2O3(PO4)2", "space_group": "R-3m", "property": "lattice thermal conductivity", "of": {"temperature_K": 300}, "method": {"name": "harmonic phonons by finite displacements in r²SCAN", "program": "Our DFT code for the forces and phonopy 4.13 for the interpolation, with our own scripts for the force constants and sums", "known_error": "In our tests of r²SCAN, 11 of 136 crystals with a measured structure had an imaginary mode, and in 7 crystals whose lowest mode was at 20i to 73i cm⁻¹, VASP's lay within 9 cm⁻¹ of it."}, "notes": ["Wavevectors q are in the reciprocal axes of the conventional cell.", "The remaining notes are on the crystal's structure and ground state.", "The gap in r²SCAN is typically 20 to 30% too narrow, by our tests."], "caution": "Some of these results are doubtful; see the notes after them.", "structure": {"cell": {"a": 5.296, "c": 29.096}, "sites": [["Ba", "3a", 0, 0, 0], ["Nb", "6c", 0, 0, 0.129], ["P", "6c", 0, 0, 0.3994], ["O", "6c", 0, 0, 0.3477], ["O", "9d", 0.5, 0, 0.5], ["O", "18h", 0.1585, 0.8415, 0.582]], "relaxed_in": "r²SCAN", "starting_structure": "a calculated one, made by putting other elements into a structure from the Materials Project or the Crystallography Open Database and relaxing it with the learned potential PET-OMat"}, "values": {"conductivity_W_per_m_K": null}, "ground_state": {"method": "r²SCAN", "program": "our DFT code", "energy_above_hull_meV_per_atom": 4, "magnetic_order": "none"}, "notes_on_the_results": {"notes": ["No conductivity was calculated, since the Boltzmann equation needs every phonon to be real.", "There are imaginary modes at 4 of the 4 wavevectors that were calculated. The lowest calculated mode is 102i cm⁻¹ at q = (0, 0, 3/2). It has 100% of its kinetic energy on O, and moves the atoms mostly perpendicular to c. O moves furthest. So the crystal would distort at 0 K, unless zero-point motion prevents it. Heat can make such a structure stable, which harmonic phonons can't show."]}, "run_times": {"this_property": ["Our DFT code, r²SCAN single point (16 atoms, 128 k-points): 17 s on 4 vCPUs (AMD EPYC).", "Our DFT code, r²SCAN single point, 54 runs: from 7 s (16 atoms, 128 k-points) to 24 s (32 atoms, 64 k-points) on 16 vCPUs (AMD EPYC), summing to 15 min.", "Our DFT code, r²SCAN DFPT permittivity and Born charges with their ground state (16 atoms, 64 k-points, further k-points of its own for the field's response): 14 s on 16 vCPUs (AMD EPYC).", "phonopy, phonon spectrum and thermal properties from given force constants (16 atoms): 9 s on 4 vCPUs (Intel Xeon).", "phonopy, phonon density of states from given force constants (16 atoms): 4 s on 4 vCPUs (Intel Xeon).", "Together these used 4.1 vCPU-hours."]}}